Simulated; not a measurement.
{"formula": "SrGa4Sn4", "space_group": "P4_2/nmc", "property": "optical response and colour of a metal", "method": {"name": "r²SCAN", "program": "dft", "known_error": "In our tests on 21 metals, its reflectance near 633 nm missed the measured one by 4 percentage points in the median, but by 19 to 28 in copper, TiN and AuAl₂, and in an earlier test by 38 in VN."}, "notes": ["The spectrum is that of independent particles, without local fields or spin–orbit coupling. The free electrons' damping isn't calculated, but taken as 0.1 eV. The transitions between bands are smeared by 0.1 eV, and their lifetimes, which would smooth peaks and dips, are left out.", "A reflectance is a flat surface's at normal incidence, and the colour is that of its mirror reflection in daylight. They and ε are means over polarisations. The film is free-standing and has that mean ε, and the sunlight is AM1.5G. The sphere is far smaller than the wavelength, and a value for a range is a mean over photon energy.", "The lowest plasmon is taken as the first energy at which ε₁ rises through zero with an ε₂ under 2, or under 5 if that zero is sharp. The strongest peak of energy loss can lie far higher. Over 8 eV ε₁ often grazes zero, so the plasmon can be many eV wide, and another zero could have counted. Its energy hasn't been tested against measurement.", "The remaining notes are on the crystal's structure and ground state.", "r²SCAN puts grey tin, the reference for Sn, about 0.1 eV per atom too far below white tin, the metal (against the real difference in Mehl et al., arXiv:2010.07168). So a metal's formation energy can be about 0.1 eV too high for each Sn atom, as our fit to measured intermetallics also finds, with a wide scatter. That changes its energy above the hull only where elemental Sn is a competing phase."], "structure": {"origin_choice": 2, "cell": {"a": 6.206, "c": 11.614}, "sites": [["Sr", "2a", 0.75, 0.25, 0.75], ["Ga", "8g", 0.25, 0.0398, 0.7015], ["Sn", "8g", 0.25, -0.0045, 0.9524]], "relaxed_in": "r²SCAN", "starting_structure": "a calculated one from the Alexandria database"}, "values": {"unscreened_plasma_energy_of_free_electrons_eV": 3.89, "least_unscreened_plasma_energy_over_polarisations_eV": 3.8, "polarisation_of_plasmon_and_onset": "none, as they are those of the mean ε", "lowest_plasmon_eV": 12.95, "interband_onset_eV": null, "reflectance_percent": {"450 nm": 76, "550 nm": 76, "633 nm": 77, "650 nm": 77}, "permittivity_at_633_nm": {"ε1": -26, "ε2": 32}, "interband_ε2": {"0.5 eV": 149, "0.75 eV": 116, "1 eV": 98, "1.25 eV": 74, "1.5 eV": 59, "2 eV": 30, "3 eV": 12, "5 eV": 3.2}, "plasmonic_quality_−ε1/ε2_at_633_nm": 0.83, "colour_CIELAB": {"L*": 90, "a*": 0, "b*": 0, "C*": 0}, "sunlight_absorbed_by_an_opaque_piece_percent": 23, "daylight_through_a_10_nm_film_percent": 12, "width_of_hyperbolic_range_eV": 0.0, "absorption_of_a_small_sphere_in_water_um2_per_um3": {"400 to 700 nm": 7.7, "700 to 1350 nm": 1.9}, "mean_interband_ε2_from_800_to_2500_nm": 96}, "ground_state": {"method": "r²SCAN", "program": "dft", "energy_above_hull_meV_per_atom": 166, "magnetic_order": "none"}, "notes_on_the_results": {"notes": ["The free electrons' plasma energy is 3.89 eV (3.8 across c and 4.1 along c). The mean ε₁ first rises through zero at 0.40 eV, but with an ε₂ of 182 that is too damped to count as a plasmon. The lowest zero that is sharp, or has little loss, is the plasmon at 12.95 eV.", "The mean ε₂ of the transitions between bands is already over 1 at 0.3 eV, the lowest energy that is looked at, so no onset is given. A clear window, in which it stays under 1 just above the plasmon, is looked for only where the plasmon lies under 5 eV.", "The absorption of a small sphere of it in water has no strong, clear peak between 0.5 and 5 eV, but rises to 83 μm² per μm³ by 5 eV. The sphere's plasmon needs ε₁ near −3.5 and a small ε₂.", "From 0.40 eV to 0.76 eV, ε₁ is negative for one polarisation and positive for another. But to count as hyperbolic it has to be larger in size than ε₂ in both, and no such range is 0.05 eV wide. Within that stretch it comes nearest at 0.65 eV, where ε is −18 + 127i across c and 24 + 153i along c."]}, "run_times": {"this_property": ["r²SCAN single point with independent-particle optics (18 atoms, 128 k-points, 254 bands, k·p interpolation between the k-points): 5.5 min on 4 vCPUs (Intel Xeon)."]}}